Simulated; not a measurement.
{"formula": "TlNiTeO6", "space_group": "P4_2nm", "property": "relaxed structure and formation energy", "method": {"name": "r²SCAN+U (U = 2.4 eV on Ni)", "program": "our DFT code", "known_error": "On oxides and halides with a U in our tests, it missed measured formation enthalpies by 0.03 eV per atom and volumes by 1% on average. Its competing phases and elements may have used any of our builds. Put on one zero, their energies agreed within 0.13 meV per atom in nine of ten, but about one magnetic run in fifty ended in another state."}, "notes": ["A learned potential took the relaxation's first steps, and DFT finished it. No distortion of lower symmetry was looked for, except any that an order of spins or orbitals brings, so the crystal may be unstable against one.", "The values with spin–orbit coupling rest on a further run, with no atom moved and the spins started along c. All the others leave it out. In our tests on six compounds, our DFT code and VASP differed by 0.01 eV per atom on average in the coupling's effect on the formation energy.", "The hull is built from a list of measured and predicted phases of these elements, in the same method. Most of those were relaxed by a learned potential and then loosely by DFT, which in a few left the potential's cell as it was.", "The energies of the metals with a U, and of O₂, F₂ and Cl₂, each have a shift that is fitted to measured formation enthalpies.", "A label such as O1 counts that element's sites, in the structure's order.", "The formation energy is relative to hcp Tl, Ni's fitted energy, trigonal Te and O₂'s fitted energy.", "Our list of phases has no other structure of this formula, so none was compared.", "Its gap is called direct or indirect in the zone of the magnetic cell, which is twice as large as the crystal's primitive cell and folds its bands.", "In our tests on oxides of divalent Mn or Ni, the gap in r²SCAN with a U was mostly too narrow, by up to 1.8 eV.", "r²SCAN+U can choose the wrong magnetic order, or give one to a crystal that really has none."], "caution": "Some of these results are doubtful; see the notes after them.", "values": {"formation_energy_eV_per_atom": -0.958, "energy_above_hull_meV_per_atom": 120, "band_gap_eV": 0.2, "gap_is_direct": false, "least_direct_gap_eV": 0.28, "density_g_per_cm3": 7.53, "volume_Å3_per_atom": 11.92, "magnetic_order": "antiferromagnetic", "kind_of_order_is_decided_in_this_method": true, "net_moment_μB_per_formula_unit": 0.0, "formation_energy_with_spin_orbit_eV_per_atom": -0.94, "band_gap_with_spin_orbit_eV": 0.2, "dimensions_of_bonding": 3, "is_polar": true, "nearest_neighbours_Å": {"Te–O": 1.91, "Ni–O": 1.95, "Tl–O": 2.18}, "neighbours": {"Tl": "6 O (2 at 2.18 and 4 at 2.21 Å) [TlO₆ octahedron, angles 74 to 102°]", "Ni": "6 O (2 at 1.95, 2 at 2.05 and 2 at 2.06 Å) [NiO₆ octahedron, angles 74 to 99°]", "Te": "6 O (2 at 1.91, 2 at 1.95 and 2 at 1.96 Å) [TeO₆ octahedron, angles 74 to 99°]", "O1": "1 Te at 1.95 Å, 1 Ni at 1.95 Å (Te–O–Ni 106°) and 1 Tl at 2.21 Å", "O2": "1 Te at 1.91 Å, 1 Ni at 2.06 Å and 1 Tl at 2.21 Å", "O3": "1 Te at 1.96 Å, 1 Ni at 2.05 Å and 1 Tl at 2.18 Å"}, "shortest_distances_of_other_pairs_Å": {"Tl–Ni": 3.13}, "lowest_mixture_of_other_formulas": [{"formula": "Tl2TeO6", "space_group": "P321", "share_of_atoms": 0.5, "formation_energy_eV_per_atom": -1.047, "structure_is_from": "the Materials Project"}, {"formula": "Ni3TeO6", "space_group": "R3", "share_of_atoms": 0.278, "formation_energy_eV_per_atom": -1.263, "structure_is_from": "the Materials Project"}, {"formula": "NiTeO4", "space_group": "P2_1/c", "share_of_atoms": 0.167, "formation_energy_eV_per_atom": -1.219, "structure_is_from": "the Materials Project"}, {"formula": "O2", "share_of_atoms": 0.056}], "energy_above_that_mixture_meV_per_atom": 120}, "structure": {"cell": {"a": 4.784, "c": 9.376}, "sites": [["Tl", "2a", 0, 0, 0], ["Ni", "2a", 0, 0, 0.3338], ["Te", "2a", 0, 0, 0.667], ["O", "4c", 0.1732, 0.1732, 0.5007], ["O", "4c", 0.1976, 0.1976, 0.812], ["O", "4c", 0.21, 0.21, 0.1768]], "relaxed_in": "r²SCAN+U (U = 2.4 eV on Ni)", "before_relaxation": {"source": "a calculated one from the Alexandria database", "space_group": "P4_2nm", "cell": {"a": 4.853, "c": 9.619}, "sites": [["Tl", "2a", 0, 0, 0], ["Ni", "2a", 0, 0, 0.3323], ["Te", "2a", 0, 0, 0.6647], ["O", "4c", 0.1762, 0.1762, 0.5049], ["O", "4c", 0.1963, 0.1963, 0.8111], ["O", "4c", 0.213, 0.213, 0.1761]]}}, "notes_on_the_results": {"notes": ["Through its 6 O, Tl shares edges with 1 Ni and 1 Te, and corners with 4 Ni and 4 Te. Through its 6 O, Ni shares edges with 1 Tl and 1 Te, and corners with 4 Tl and 4 Te. Through its 6 O, Te shares edges with 1 Tl and 1 Ni, and corners with 4 Tl and 4 Ni.", "Occupations of the d shells' natural orbitals, out of 1 for each spin, with U = 2.4 eV on Ni: Ni, majority 1.00 × 2, 0.99, 0.98, 0.82 and minority 1.00, 0.99 × 2, 0.21, 0.16.", "The electrons with a U may settle in several states, and this is the lowest that a search found in this cell.", "Spin–orbit coupling changes the gap by at most a third, and on average narrows the direct gaps by under a third of the least one, so the bands are taken not to be inverted by it. Its band edges weren't searched for again with spin–orbit coupling, so its gap with that may be too wide."]}, "run_times": {"relaxation_and_ground_state": ["The learned potential PET-OMat, first guess at the structure, which DFT may not use (18 atoms): 6 s on 4 vCPUs (AMD EPYC).", "Our DFT code, r²SCAN+U single point, 9 runs: from 15 s (18 atoms, 100 k-points, light settings) to 36 s (18 atoms, 100 k-points, spin-polarised, light settings) on 4 vCPUs (Intel Xeon), summing to 4.0 min.", "Our DFT code, r²SCAN+U single point, 13 runs (spin-polarised): from 12 s (36 atoms, 75 k-points, light settings) to 3.6 min (36 atoms, 256 k-points) on 16 vCPUs, summing to 12 min.", "Our DFT code, r²SCAN+U search for the lowest filling of the orbitals, 2 runs (spin-polarised, light settings): 29 s (36 atoms, 9 k-points) and 64 s (18 atoms, 18 k-points) on 4 vCPUs (Intel Xeon).", "Our DFT code, r²SCAN+U relaxation, 5 runs (spin-polarised): from 18 s (36 atoms, 75 k-points, 5 steps) to 88 s (36 atoms, 54 k-points, 6 steps) on 16 vCPUs, summing to 4.7 min.", "Our DFT code, r²SCAN+U single point with band energies, 3 runs (36 atoms, spin-polarised): from 15 s (32 k-points, bands at 11 k-points) to 76 s (256 k-points, bands at 34 k-points) on 16 vCPUs (Intel Xeon), summing to 2.2 min.", "Our DFT code, r²SCAN+U+SOC single point with band energies (36 atoms, 32 k-points, bands at 11 k-points): 1.9 min on 16 vCPUs (Intel Xeon).", "Together these used 5.9 vCPU-hours."]}}